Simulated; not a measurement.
{"formula": "Sr2CoO4", "space_group": "Cmce", "property": "magnetocrystalline anisotropy and orbital moments", "method": {"name": "r²SCAN with spin–orbit coupling, by second variation with a local stand-in for r²SCAN's exchange–correlation kernel in the spins' response", "program": "dft", "known_error": "Our tests hardly cover such a crystal, and so don't give its error."}, "notes": ["These values belong to the calculated collinear order, which may well not be the real one, and another order would have others.", "Orbital moments are means over a site's atoms, within atomic spheres, in second variation, and positive where parallel to the atom's spin.", "The finest k-mesh has 400 points, with 200 empty bands and a smearing of 0.05 eV.", "The anisotropy is for 0 K, and includes the dipolar energy. We haven't tested the orbital moments against measurements.", "An element's sites are numbered as they come in the structure.", "The remaining notes are on the crystal's structure and ground state.", "In our tests on oxides, the gap in r²SCAN with a U missed measured ones by 0.5 eV on average, and was about as often too wide as too narrow.", "r²SCAN+U can choose the wrong magnetic order, or give one to a crystal that really has none."], "caution": "Some of these results are doubtful; see the notes after them.", "structure": {"cell": {"a": 12.538, "b": 5.415, "c": 5.415}, "sites": [["Sr", "8d", 0.3552, 0, 0], ["Co", "4a", 0, 0, 0], ["O", "8d", 0.1585, 0, 0], ["O", "8f", 0, 0.2301, 0.2301]], "relaxed_in": "r²SCAN+U (U = 2.3 eV on Co)", "starting_structure": "a calculated one from the Alexandria database"}, "values": {"anisotropy_constant_MJ_per_m3": 0.006, "anisotropy_energy_meV_per_magnetic_atom": 0.0034, "hard_axis": "a", "direction_is_clear_of_the_known_error": false, "spin_magnetisation_T": 0.38, "orbital_moments_μB": {"spins along b": {"Co": 0.055}, "spins along c": {"Co": 0.055}}}, "ground_state": {"method": "r²SCAN+U", "program": "dft", "energy_above_hull_meV_per_atom": 0, "magnetic_order": "ferromagnetic", "kind_of_order_is_decided_in_this_method": false}, "notes_on_the_results": {"notes": ["These values may be far off, even in sign, since it is an insulator whose Co has 4 of one spin's d orbitals, and 1 of the other's, over 80% full.", "Spin–orbit coupling is added to the collinear state by second variation. In r²SCAN the spin moments within atomic spheres are Co 2.18, O2 0.27 μB. This calculation leaves out the U, so its moments and gap differ from the ground state's. Without spin–orbit coupling, and on a rough k-mesh, the gap is about 0.4 eV.", "The easiest direction comes out as b. Spins along c cost 0.003 meV per magnetic atom more, and along a, the hardest, 1.085. The barrier between the first two is K = 0.006 MJ/m³. K is less than semilocal functionals usually miss by in an insulator, so which direction is easier isn't settled.", "In meV per magnetic atom, the energy along c less that along b is made of +0.0034 from spin–orbit coupling in second variation and +0.0000 from the dipolar fields of every atom's moment, an anion's too (without a sample's shape). Half the change in each element's spin–orbit energy is Sr +0.0000, Co +0.0045, O +0.0000. That splits what two elements cause together equally between them, and would add up to the first part if second order were exact.", "The anisotropy field 2|K|/M would be 0.0396 T and the hardness 0.23, but no field, magnetic hardness or energy product is given as a value, since K's sign isn't settled.", "The remaining notes are on the crystal's structure and ground state.", "The crystal's relaxation began in space group P-1 with 28 atoms in the primitive cell, and ended within 0.03 Å of the higher symmetry of space group Cmce.", "The magnetic order is undecided, since the lowest states are too close to rank with confidence."]}, "run_times": {"this_property": ["r²SCAN single point with force-theorem magnetic anisotropy, 2 runs (28 atoms, 50 k-points, spin-polarised): 63 s and 4.5 min (400-point k-mesh for the non-self-consistent bands) on 16 vCPUs (AMD EPYC).", "pymatgen, Ewald sums of magnetic dipoles: 1 s on 4 vCPUs (AMD EPYC).", "Together these used 89 vCPU-minutes."]}}